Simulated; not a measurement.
{"defect": "interstitial O", "place": "4.4 Å into the amorphous Al₂O₃ from interface 1, orthorhombic Hf₀.₅Zr₀.₅O₂(100) under amorphous Al₂O₃", "stack": "orthorhombic Hf₀.₅Zr₀.₅O₂(100) on amorphous Al₂O₃", "series": ["interstitial O in a stack of orthorhombic Hf₀.₅Zr₀.₅O₂(100) on amorphous Al₂O₃, by its depth at interface 1, orthorhombic Hf₀.₅Zr₀.₅O₂(100) under amorphous Al₂O₃"], "model": "The clean cell has 285 atoms and is 11.3 × 11.3 Å in the plane. It repeats 13 Å of orthorhombic Hf₀.₅Zr₀.₅O₂ and 11 Å of amorphous Al₂O₃, with no vacuum. The periodic stack has 13 Å of orthorhombic Hf₀.₅Zr₀.₅O₂(100), at its own lattice, and 11 Å of amorphous Al₂O₃, with two abrupt interfaces and no hydrogen. The crystal's longest axis is normal to the interfaces, so it is polarised along them, and not across them. The glass was melted and quenched between the crystal's faces, with springs to keep the crystal whole, on the learned potential NEP89, and then annealed on the learned potential PET-MAD, while a restraint kept the layers from polarising along the normal. This one was chosen from 8 that r²SCAN relaxed, by their energies, gaps, built-in fields and odd coordinations. It was made with Hf, of which Zr then replaced half, in an ordered pattern. r²SCAN aged it by keeping whichever of 322 local disturbances lowered it, and relaxed its atoms and its period. The disorder of so small a cell leaves a built-in field of about 0.3 V/nm in the orthorhombic Hf₀.₅Zr₀.₅O₂, in r²SCAN. It is one model of many possible local structures.", "method": "Plane-wave PAW DFT in our DFT code, with waves that fade out about a cutoff of 510 eV and end at 561, the one k-point (¼, ¼, ¼) and 0.01 eV of Gaussian smearing. The meta-GGA r²SCAN and the screened hybrid HSE06 each relaxed all the atoms, at a fixed lattice. The learned potential PET-MAD, which knows no charge, relaxed 80 starts near this site and proposed 31 forms. Rough neutral single points, and then the relaxed states' orbitals, suggested which charges could be stable with the Fermi level between about 0.2 and 5.8 eV on HSE06's scale below. No charge past ±4 was tried, nor past ±2 in a cell that differs from the clean one only by an O atom or an added H. r²SCAN relaxed the likeliest forms, and some that were built by rule, with the charge +2, +1, 0, −1 or −2. In each charge that it held, it also relaxed any new form among the lowest two that another learned potential found from those forms and 32 or more distortions. That search had two rounds, whose starts and forms are counted together, repeats included. The second had more and other distortions, and handed up to twice as many forms to r²SCAN. HSE06 relaxed the lowest of them and further starts, with the charge +1, 0, −1 or −2. Each charge's lowest state was then solved again, in every functional, with a free spin and a search for lower electronic states. A charge counts only if it stays at the defect. Its periodic images are removed by this study's own solution of Komsa and Pasquarello's model, with a Gaussian charge and a fitted dipole between layers of calculated permittivity, lined up at the far atoms. As a check, HSE06 relaxed each state again in a cell of twice the area, without that search. A layer's band edges are calculated apart, in the same functional on a k-mesh, and lined up by the potential at its inner atoms. They are the bulk material's, and lack a thin layer's confinement, though a monolayer's are those of the lone sheet. A crystal's have r²SCAN's shift from spin–orbit coupling, which nothing else has, and a glass's lie in the tails of its bands. No energy has vibrations or temperature.", "known_errors": "Against 10 measured levels of dangling bonds at Si and SiC under SiO₂, HSE06 was 0.58 eV off on average (28% of the gap). That failed our check, as it did no better between like cases than predicting no change. On Si its +1/0 levels were on average 0.31 eV too low (28%), and its 0/−1 levels 0.13 eV too high (12%). On SiC those of a C adatom over a second-layer C, which may not be the measured centre, were 2.01 eV too high (62%). Against 46 measured levels of main-group defects in bulk crystals, placed in the middle of such stacks' channels, HSE06 gave a value for 43, and was 0.13 eV off on average (7% of the gap). That missed our marks, but beat predicting no change between like cases. Against 24 measured levels of transition metals placed likewise, HSE06 was 0.18 eV off on average (13% of the gap). That passed our check. Against 9 measured levels in insulators, which are less surely assigned, HSE06 gave a value for 7, and was 0.54 eV off on average (8% of the insulator's calculated gap), mostly too low. That missed our marks, but beat predicting no change between like cases. Against 36 measured valence offsets at insulators, HSE06 was 0.73 eV off on average (36% of their size), mostly too low. That missed our marks, but beat predicting no change between like cases. HSE06's isotropic hyperfine couplings were a median of 22% from 9 measured ones. That missed our marks, but beat predicting no change between like cases. A 4×4 k-mesh moved r²SCAN's formation energies of seven defects by up to 0.03 eV (about 1%) in a stack on Si that is 12 Å wide, and a Si vacancy's by 0.18 eV (about 5%) in one of 11 Å. The search for forms had one round unless the method says two, and it can miss a lower one, above all in a glass. After one round, a harder search put some charge over 0.1 eV lower in r²SCAN in 18 of 70 random defects, by 0.55 eV on average (19% of those formation energies) and up to 1.3. After two, a third round did so in 8 of 50 others, by 0.47 eV on average (23% of those formation energies) and up to 1.0. A state with fewer than two unpaired electrons had our DFT code's light search for lower electronic states, and its standard one lowered none of 180 such states. In 139 defects, VASP's r²SCAN levels on the same structures differed by 0.02 eV on average (0.8% of the first layer's HSE06 gap).", "notes": ["In HSE06's charge 0 the added atom has displaced one of the stack's own, which leaves O228 as the interstitial. ", "A cell of twice the area moves HSE06's energy of charge −2 by +0.18 eV, so the values aren't converged to better than that.", "In a cell of twice the area, charge −2 relaxed to other bonds, which is part of its change there.", "In a cell of twice the area, charge −1 didn't stay at the defect or gave no result, so it may be bound only by the small cell.", "In charge −1 it lies 2.1 Å into the amorphous Al₂O₃ from interface 1, orthorhombic Hf₀.₅Zr₀.₅O₂(100) under amorphous Al₂O₃.", "In charge −2 it lies 2.2 Å into the amorphous Al₂O₃ from interface 1, orthorhombic Hf₀.₅Zr₀.₅O₂(100) under amorphous Al₂O₃.", "In HSE06 the valence band of amorphous Al₂O₃ reaches into the gap of orthorhombic Hf₀.₅Zr₀.₅O₂, to 0.43 eV, so a level or a Fermi level under that lies in that band."], "conventions": "Edges, levels and orbitals count from each functional's own valence edge of orthorhombic Hf₀.₅Zr₀.₅O₂, where that layer comes nearest to the defect. A formation energy has the Fermi level there, and exchanges atoms with O₂ molecules. Atoms keep their numbers in the clean stack. The near atoms' places count from the defect's centre, with z across the layers. Each is at its periodic image nearest that, so a bond may cross the cell's edge. An IAO charge is an atom's charge in our DFT code's intrinsic atomic orbitals. A distortion includes any shift of whole layers against each other, which so small a cell can exaggerate.", "band_edges_eV": {"HSE06": {"orthorhombic Hf₀.₅Zr₀.₅O₂": {"valence": 0.0, "conduction": 5.57}, "amorphous Al₂O₃": {"valence": 0.43, "conduction": 5.86}}, "HISS": {"orthorhombic Hf₀.₅Zr₀.₅O₂": {"valence": 0.0, "conduction": 6.44}, "amorphous Al₂O₃": {"valence": 0.43, "conduction": 6.94}}, "TASK": {"orthorhombic Hf₀.₅Zr₀.₅O₂": {"valence": 0.0, "conduction": 5.2}, "amorphous Al₂O₃": {"valence": 0.53, "conduction": 6.65}}, "r²SCAN": {"orthorhombic Hf₀.₅Zr₀.₅O₂": {"valence": 0.0, "conduction": 4.45}, "amorphous Al₂O₃": {"valence": 0.52, "conduction": 4.89}}, "G₀W₀ from HSE06, in the bulk crystal, on HSE06's scale, with no like correction to the defect's levels": {"known_error": "G₀W₀'s edges aren't shown to be better than the hybrids'. It has no vertex terms or vibrations, its gap of Si is 1.41 eV, or 26% over the 1.12 measured at room temperature, and a start from r²SCAN made seven crystals' gaps 6 to 15% narrower.", "orthorhombic Hf₀.₅Zr₀.₅O₂": {"valence": -0.77, "conduction": 5.62}}}, "lowest held charges as the Fermi level rises through the gap of orthorhombic Hf₀.₅Zr₀.₅O₂": {"HSE06": ["0", "−2"], "HISS": ["0", "−2"], "TASK": ["0", "−2"], "r²SCAN": ["0", "−2"]}, "charge_transition_levels": [{"charges": "0/−1", "eV": {"HSE06": 3.03, "HISS": 3.78, "TASK": 2.12, "r²SCAN": 1.98}, "against orthorhombic Hf₀.₅Zr₀.₅O₂": {"in the gap": ["HSE06", "HISS", "TASK", "r²SCAN"]}, "in_HSE06": {"both_charges_can_be_the_lowest": false, "note": "The two charges differ in their bonds, so the distortion and any relaxation energy include that rebonding, which may have a barrier.", "from the edges of orthorhombic Hf₀.₅Zr₀.₅O₂, eV": {"over_valence": 3.03, "under_conduction": 2.54}, "from the edges of amorphous Al₂O₃, eV": {"over_valence": 2.6, "under_conduction": 2.84}}}, {"charges": "0/−2", "eV": {"HSE06": 2.58, "HISS": 3.19, "TASK": 1.84, "r²SCAN": 1.76}, "against orthorhombic Hf₀.₅Zr₀.₅O₂": {"in the gap": ["HSE06", "HISS", "TASK", "r²SCAN"]}, "in_HSE06": {"both_charges_can_be_the_lowest": true, "mass_weighted_distortion_angstrom_root_u": 21.3, "note": "The two charges differ in their bonds, so the distortion and any relaxation energy include that rebonding, which may have a barrier.", "from the edges of orthorhombic Hf₀.₅Zr₀.₅O₂, eV": {"over_valence": 2.58, "under_conduction": 2.99}, "from the edges of amorphous Al₂O₃, eV": {"over_valence": 2.15, "under_conduction": 3.29}, "eV in a cell of twice the area": 2.66}}, {"charges": "−1/−2", "eV": {"HSE06": 2.13, "HISS": 2.59, "r²SCAN": 1.54}, "against orthorhombic Hf₀.₅Zr₀.₅O₂": {"in the gap": ["HSE06", "HISS", "TASK", "r²SCAN"]}, "in_HSE06": {"both_charges_can_be_the_lowest": false, "note": "The two charges differ in their bonds, so the distortion and any relaxation energy include that rebonding, which may have a barrier.", "from the edges of orthorhombic Hf₀.₅Zr₀.₅O₂, eV": {"over_valence": 2.13, "under_conduction": 3.44}, "from the edges of amorphous Al₂O₃, eV": {"over_valence": 1.7, "under_conduction": 3.74}, "at the fixed atoms of charge −1": {"vertical_level_eV": 4.19, "relaxation_energy_eV": 2.06}, "at the fixed atoms of charge −2": {"vertical_level_eV": 0.67, "relaxation_energy_eV": 1.46}}}], "U = E(q+1) + E(q−1) − 2E(q), in eV, by q": {"−1": {"HSE06": -0.9, "HISS": -1.18, "r²SCAN": -0.44}}, "charge_states": [{"charge": "0", "formation_energy_eV": {"HSE06": 0.68, "r²SCAN": 0.6}, "in_HSE06": {"net_spin_moment_mu_B": 0, "atoms": [{"atom": "O286", "bonds_angstrom": {"Al172": 1.786, "Al192": 1.788, "Al152": 1.979}, "bond_angles_degrees": [110.9, 121.9, 126.9], "iao_charge": -0.89}, {"atom": "Al152", "bonds_angstrom": {"O212": 1.852, "O243": 1.853, "O230": 1.901, "O231": 1.966, "O286": 1.979, "O285": 2.263}, "iao_charge": 1.3, "iao_charge_in_the_clean_stack": 1.28}, {"atom": "O228", "bonds_angstrom": {"O230": 1.43, "Al171": 1.738, "Al185": 1.904}, "bond_angles_degrees": [106.2, 106.3, 147.2], "iao_charge": -0.45, "iao_charge_in_the_clean_stack": -0.89}, {"atom": "Al171", "bonds_angstrom": {"O236": 1.724, "O228": 1.738, "O266": 1.748, "O233": 1.769}, "bond_angles_degrees": [100.5, 104.8, 106.5, 108.6, 114.3, 122.6], "iao_charge": 1.4, "iao_charge_in_the_clean_stack": 1.36}, {"atom": "O230", "bonds_angstrom": {"O228": 1.43, "Al152": 1.901, "Al151": 1.972}, "bond_angles_degrees": [104.0, 107.1, 110.4], "iao_charge": -0.43, "iao_charge_in_the_clean_stack": -0.89}, {"atom": "Al172", "bonds_angstrom": {"O223": 1.774, "O286": 1.786, "O217": 1.831, "O261": 1.85}, "bond_angles_degrees": [84.8, 96.5, 108.2, 117.1, 117.5, 129.4], "iao_charge": 1.34, "iao_charge_in_the_clean_stack": 1.34}, {"atom": "Al192", "bonds_angstrom": {"O274": 1.765, "O286": 1.788, "O233": 1.79, "O237": 1.801}, "bond_angles_degrees": [97.2, 103.6, 105.8, 112.7, 117.5, 117.9], "iao_charge": 1.33, "iao_charge_in_the_clean_stack": 1.32}], "new_bonds_angstrom": {"Al152–O286": 1.98, "Al153–O255": 2.15, "Al171–O228": 1.74, "Al172–O286": 1.79, "Al185–O228": 1.9, "Al192–O286": 1.79, "O228–O230": 1.43}, "broken_bonds_angstrom": {"Al152–O228": 2.64, "Al171–O230": 2.54, "Al172–O228": 3.76, "Al192–O228": 3.71}, "largest_move_of_a_host_atom_angstrom": {"within 5 Å": 2.8, "beyond": 0.21}, "included_correction_for_periodic_images_eV": 0.0, "near_atoms_angstrom": {"O286": [0.0, 0.0, 0.0], "Al172": [1.3, 0.7, -1.0], "Al192": [-1.11, -0.98, -0.99], "Al152": [-0.36, 0.38, 1.91], "O233": [-0.58, -2.59, -0.41], "O217": [1.17, 2.4, -0.36], "O228": [1.16, -1.78, 1.83], "O212": [-1.07, 2.06, 1.58], "O274": [-0.48, -0.91, -2.64], "O230": [-0.07, -1.42, 2.46], "O231": [-2.26, -0.1, 1.75], "O243": [1.38, 0.61, 2.49], "O253": [-1.5, 1.66, -1.95], "O223": [2.75, -0.3, -1.27], "O237": [-2.87, -0.61, -0.91], "O261": [0.81, 1.45, -2.62], "Al171": [0.77, -3.01, 0.66], "O236": [2.19, -2.99, -0.3], "Al185": [2.53, -0.81, 2.73], "O285": [-0.94, 0.25, 4.09], "Al151": [0.14, -1.4, 4.42], "O266": [0.23, -4.43, 1.52]}}, "change of HSE06's formation energy in a cell of twice the area, eV": 0.02, "higher_forms_without_the_electronic_search": {"r²SCAN": [{"eV_higher": 0.32, "net_spin_moment_mu_B": 0, "new_bonds_angstrom": {"Al152–O286": 1.91, "Al153–O255": 2.13, "Al172–O286": 1.76, "Al184–O228": 1.87, "Al185–O230": 2.08, "Al192–O286": 1.8, "O228–O231": 1.49}, "broken_bonds_angstrom": {"Al152–O231": 2.8, "Al172–O228": 4.33, "Al192–O228": 2.56}}, {"eV_higher": 0.72, "net_spin_moment_mu_B": 0, "new_bonds_angstrom": {"Hf50–O223": 2.5, "O146–Al172": 2.15, "Al172–O286": 1.81, "O228–O286": 1.47}, "broken_bonds_angstrom": {"Al172–O228": 2.62}}, {"eV_higher": 0.85, "net_spin_moment_mu_B": 0, "new_bonds_angstrom": {"Al171–O228": 2.09, "Al172–O286": 2.24, "Al192–O286": 1.89, "Al200–O254": 1.92, "O253–O286": 1.47}, "broken_bonds_angstrom": {"Al200–O253": 2.43}}, {"eV_higher": 1.14, "net_spin_moment_mu_B": 0, "new_bonds_angstrom": {"Al152–O286": 1.83, "Al195–O286": 1.87, "O212–O286": 1.5}, "broken_bonds_angstrom": {"Al152–O212": 2.71}}, {"eV_higher": 1.24, "net_spin_moment_mu_B": 0, "new_bonds_angstrom": {"Al192–O253": 2.12, "Al200–O254": 1.95, "Al200–O286": 1.84, "O253–O286": 1.44}, "broken_bonds_angstrom": {"Al200–O253": 2.83}}, {"eV_higher": 1.34, "net_spin_moment_mu_B": 0, "new_bonds_angstrom": {"Al157–O286": 1.79, "Al195–O286": 1.94, "Al200–O254": 2.05, "O283–O286": 1.5}, "broken_bonds_angstrom": {"Al157–O283": 2.7}}]}}, {"charge": "−1", "formation_energy_eV": {"HSE06": 3.71, "HISS": 4.34, "r²SCAN": 2.58}, "in_HSE06": {"net_spin_moment_mu_B": 1, "atoms": [{"atom": "O286", "bonds_angstrom": {"Al157": 1.744, "Al200": 1.819, "Al195": 1.828}, "bond_angles_degrees": [100.2, 126.9, 129.2], "iao_charge": -0.91}, {"atom": "O217", "bonds_angstrom": {"Al172": 1.799, "Al197": 1.878, "Al170": 1.967}, "bond_angles_degrees": [91.3, 124.9, 137.1], "iao_charge": -0.61, "iao_charge_in_the_clean_stack": -0.89}, {"atom": "O283", "bonds_angstrom": {"Al200": 1.778, "Al197": 1.861, "Al195": 1.913}, "bond_angles_degrees": [93.3, 98.5, 167.0], "iao_charge": -0.78, "iao_charge_in_the_clean_stack": -0.9}, {"atom": "O149", "bonds_angstrom": {"Hf49": 2.042, "Al180": 2.051, "Zr42": 2.114}, "bond_angles_degrees": [104.4, 109.5, 131.6], "iao_charge": -0.78, "iao_charge_in_the_clean_stack": -0.81}, {"atom": "Al161", "bonds_angstrom": {"O238": 1.769, "O141": 1.805, "O211": 1.817, "O271": 1.871, "O146": 2.144}, "iao_charge": 1.33, "iao_charge_in_the_clean_stack": 1.31}, {"atom": "Al157", "bonds_angstrom": {"O271": 1.718, "O286": 1.744, "O131": 1.753, "O220": 1.757}, "bond_angles_degrees": [97.8, 100.2, 105.4, 110.9, 119.5, 120.7], "iao_charge": 1.33, "iao_charge_in_the_clean_stack": 1.33}, {"atom": "Al200", "bonds_angstrom": {"O253": 1.776, "O283": 1.778, "O227": 1.788, "O286": 1.819, "O261": 2.161}, "iao_charge": 1.26, "iao_charge_in_the_clean_stack": 1.26}], "new_bonds_angstrom": {"O146–Al161": 2.14, "Al157–O286": 1.74, "Al170–O217": 1.97, "Al195–O286": 1.83, "Al197–O283": 1.86, "Al200–O286": 1.82}, "broken_bonds_angstrom": {"O149–Al161": 2.75, "Al157–O283": 3.96, "Al200–O217": 3.22}, "largest_move_of_a_host_atom_angstrom": {"within 5 Å": 1.94, "beyond": 0.65}, "hirshfeld_spins": {"O217": 0.54, "O283": 0.29, "O146": 0.08}, "hyperfine_couplings_MHz": [{"atom": "O217", "isotope": "O-17", "isotropic": -49.5, "principal_values": [-254.7, 52.7, 53.6]}, {"atom": "O283", "isotope": "O-17", "isotropic": -92.5, "principal_values": [-203.0, -37.5, -36.9]}, {"atom": "O146", "isotope": "O-17", "isotropic": -23.7, "principal_values": [-54.6, -8.4, -8.2]}, {"atom": "O286", "isotope": "O-17", "isotropic": -14.4, "principal_values": [-27.5, -7.9, -7.8]}], "localised_orbitals": [{"eV": 3.47, "spin": "down", "filling": 0.0, "share_on_the_near_atoms": 0.35, "largest_shares": {"O217": 0.51, "O283": 0.28, "O146": 0.08}}], "included_correction_for_periodic_images_eV": 0.05, "near_atoms_angstrom": {"O228": [0.14, 0.07, -0.07], "Al192": [-1.17, -0.78, -1.02], "Al172": [1.43, 0.72, -1.1], "Al152": [-0.3, 0.32, 1.91], "O233": [-0.8, -2.41, -0.36], "O230": [0.08, -1.51, 2.21], "O231": [-2.18, -0.11, 1.63], "O212": [-0.98, 2.05, 1.56], "Al171": [0.49, -2.58, 0.87], "O274": [-0.54, -0.88, -2.67], "O253": [-1.51, 1.62, -1.91], "O243": [1.46, 0.51, 2.55], "O261": [0.8, 1.54, -2.59], "O237": [-2.93, -0.5, -0.99], "O223": [2.88, -0.28, -1.32], "O217": [2.39, 2.09, -0.44], "O283": [0.69, 3.19, -0.28], "Al200": [-0.45, 3.02, -1.63], "Al195": [3.72, 1.07], "Al180": [-3.28, 1.27, -1.92], "Al197": [2.15, 3.44, 0.84], "O211": [-3.7, 1.93, -0.27], "O286": [-1.52, 3.93, -0.47], "O146": [4.67, 1.77, -0.41], "Al170": [3.59, 3.24, -1.5], "O227": [-0.5, 4.14, -3.03], "O220": [-1.99, -4.77, -0.26], "O149": [-3.61, 3.08, -2.81], "Al157": [-2.72, 5.12, -0.88], "Al161": [-5.01, 3.17, -0.44], "O271": [-4.1, 4.72, 0.06], "Zr42": [-2.4, 4.27, -4.07], "O238": [5.57, 3.36, 1.16], "O141": [5.3, 3.79, -1.81], "O131": [-2.9, 5.64, -2.54], "Hf49": [-5.48, 2.92, -3.61]}}}, {"charge": "−2", "formation_energy_eV": {"HSE06": 5.84, "HISS": 6.94}, "in_HSE06": {"net_spin_moment_mu_B": 0, "atoms": [{"atom": "O286", "bonds_angstrom": {"Al157": 1.726, "Al200": 1.78, "Al195": 1.878}, "bond_angles_degrees": [93.8, 124.1, 130.2], "iao_charge": -0.93}, {"atom": "O149", "bonds_angstrom": {"Al180": 2.036, "Hf49": 2.041, "Zr42": 2.093}, "bond_angles_degrees": [104.9, 110.9, 132.3], "iao_charge": -0.78, "iao_charge_in_the_clean_stack": -0.81}, {"atom": "Al161", "bonds_angstrom": {"O238": 1.782, "O211": 1.826, "O141": 1.829, "O271": 1.916, "O146": 1.933}, "iao_charge": 1.32, "iao_charge_in_the_clean_stack": 1.31}, {"atom": "Al157", "bonds_angstrom": {"O271": 1.713, "O286": 1.726, "O131": 1.755, "O220": 1.769}, "bond_angles_degrees": [97.7, 100.5, 101.9, 114.0, 119.3, 121.8], "iao_charge": 1.33, "iao_charge_in_the_clean_stack": 1.33}, {"atom": "O283", "bonds_angstrom": {"Al200": 1.735, "Al195": 1.799, "Al197": 1.823}, "bond_angles_degrees": [96.5, 98.2, 161.8], "iao_charge": -0.92, "iao_charge_in_the_clean_stack": -0.9}, {"atom": "Al200", "bonds_angstrom": {"O283": 1.735, "O253": 1.778, "O286": 1.78, "O227": 1.783}, "bond_angles_degrees": [84.1, 99.9, 106.6, 109.1, 117.6, 129.8], "iao_charge": 1.27, "iao_charge_in_the_clean_stack": 1.26}, {"atom": "O217", "bonds_angstrom": {"Al172": 1.735, "Al197": 1.819, "Al170": 1.864}, "bond_angles_degrees": [92.7, 123.9, 131.7], "iao_charge": -0.92, "iao_charge_in_the_clean_stack": -0.89}, {"atom": "O261", "bonds_angstrom": {"Al172": 1.809, "Zr45": 2.079, "Hf47": 2.209}, "bond_angles_degrees": [105.3, 118.9, 129.9], "iao_charge": -0.82, "iao_charge_in_the_clean_stack": -0.83}], "new_bonds_angstrom": {"O146–Al161": 1.93, "Al157–O286": 1.73, "Al170–O217": 1.86, "Al195–O286": 1.88, "Al197–O283": 1.82, "Al200–O286": 1.78}, "broken_bonds_angstrom": {"O149–Al161": 2.86, "Al157–O283": 3.85, "Al200–O217": 3.43, "Al200–O261": 2.52}, "largest_move_of_a_host_atom_angstrom": {"within 5 Å": 1.74, "beyond": 0.85}, "included_correction_for_periodic_images_eV": 0.26, "near_atoms_angstrom": {"O228": [0.18, 0.08, -0.08], "Al192": [-1.14, -0.77, -1.02], "Al152": [-0.27, 0.33, 1.86], "Al172": [1.52, 0.77, -1.08], "O233": [-0.8, -2.41, -0.36], "O230": [0.06, -1.51, 2.2], "O231": [-2.16, -0.09, 1.61], "O212": [-0.95, 2.07, 1.54], "Al171": [0.49, -2.58, 0.87], "O274": [-0.56, -0.91, -2.68], "O253": [-1.47, 1.64, -1.9], "O243": [1.45, 0.49, 2.57], "O237": [-2.91, -0.51, -1.0], "O261": [0.88, 1.42, -2.64], "O223": [2.92, -0.31, -1.36], "O217": [2.48, 2.07, -0.43], "O283": [3.47, -0.28], "Al200": [-0.58, 3.14, -1.53], "Al195": [-0.58, 3.77, 1.07], "Hf47": [-0.92, 0.84, -3.78], "Al180": [-3.25, 1.28, -1.93], "Al197": [2.08, 3.39, 0.75], "O211": [-3.68, 1.92, -0.28], "O286": [-1.74, 3.9, -0.41], "Al170": [3.55, 3.19, -1.46], "Zr45": [2.21, 2.15, -4.06], "O227": [-0.54, 4.17, -2.98], "O146": [4.87, 1.72, -0.41], "O220": [-2.02, -4.77, -0.26], "O149": [-3.6, 3.06, -2.84], "Al157": [-2.84, 5.15, -0.85], "Al161": [-5.07, 3.09, -0.4], "O271": [-4.23, 4.75, 0.07], "Zr42": [-2.41, 4.27, -4.07], "O238": [5.54, 3.33, 1.23], "O141": [5.28, 3.76, -1.81], "O131": [-2.96, 5.64, -2.53], "Hf49": [-5.49, 2.91, -3.59]}}, "change of HSE06's formation energy in a cell of twice the area, eV": 0.18, "higher_forms_without_the_electronic_search": {"r²SCAN": [{"eV_higher": 0.39, "net_spin_moment_mu_B": 0, "new_bonds_angstrom": {"O146–Al161": 1.93, "Al157–O286": 1.8, "Al170–O217": 1.87, "Al179–O286": 1.87, "Al185–O230": 2.07, "Al192–O231": 2.14, "Al195–O286": 1.99, "Al197–O283": 1.88, "Al200–O286": 1.99}, "broken_bonds_angstrom": {"O149–Al161": 2.85, "Al157–O283": 3.73, "Al179–O231": 3.13, "Al200–O217": 3.2}}, {"eV_higher": 0.89, "net_spin_moment_mu_B": 0, "new_bonds_angstrom": {"Zr5–O276": 2.49, "O146–Al161": 2.11, "Al157–O286": 1.75, "Al170–O217": 1.97, "Al179–O286": 1.81, "Al192–O231": 2.14, "Al192–O253": 1.99, "Al195–O286": 1.84, "Al197–O283": 1.9, "Al200–O254": 1.83}, "broken_bonds_angstrom": {"O149–Al161": 2.86, "Al157–O283": 3.54, "Al168–O276": 2.69, "Al179–O231": 2.65, "Al200–O253": 2.97}}]}}], "to_add_to_HSE06's_formation_energies_eV": {"with O from amorphous Al₂O₃ that is in equilibrium with the element Al": 5.0}, "charges_tried_and_not_held": {"HSE06": {"+1": "the charge or a change of bonds went elsewhere in the stack"}}, "agreement_of_the_functionals": {"formation_energies_of_one_sign": "3 of 3"}, "run_times": ["r²SCAN relaxation in our DFT code (285 atoms): 179 s on 16 vCPUs (AMD EPYC).", "search of the defect's forms with the learned potential PET-MAD, 2 runs (286 atoms): 381 to 1,198 s each on 16 vCPUs (AMD EPYC, Intel Xeon).", "r²SCAN single point with a search for lower states in our DFT code (285 atoms): 318 s on 16 vCPUs (AMD EPYC).", "r²SCAN rough single points on the proposed forms in our DFT code, 8 runs (286 atoms): 225 to 298 s each on 16 vCPUs (AMD EPYC 9755, Intel Xeon 6975P-C, Intel Xeon Platinum 8488C).", "r²SCAN relaxation in our DFT code, 29 runs (285 to 286 atoms): 13 to 32 s each on one H100.", "relaxations with a learned potential, and not DFT, 10 runs (286 atoms): 11 to 26 s each on one shared H100.", "r²SCAN single point with a search for lower states in our DFT code, 6 runs (286 atoms): 17 to 40 s each on one H100.", "HSE06 relaxation in our DFT code (285 atoms): 685 s on 16 vCPUs (AMD EPYC).", "HSE06 single point with a search for lower states in our DFT code (285 atoms): 51 s on one H200.", "HSE06 relaxation in our DFT code, 9 runs (286 to 571 atoms): 18 to 192 s each on one H100.", "HSE06 single point with a search for lower states in our DFT code, 5 runs (286 atoms): 53 to 125 s each on one H100.", "HISS single point with a search for lower states in our DFT code, 3 runs (286 atoms): 66 to 70 s each on one H100.", "HISS single point with a search for lower states in our DFT code (285 atoms): 72 s on one H200.", "TASK single point with a search for lower states in our DFT code, 3 runs (286 atoms): 17 to 18 s each on one H100.", "TASK single point with a search for lower states in our DFT code (285 atoms): 287 s on 16 vCPUs (AMD EPYC)."]}